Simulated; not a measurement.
{"material": "Ni(001) on Ga₂O₃(010) (β-gallia structure)", "family": "metal films on oxides and halides", "design": {"metal": "Ni(001)", "substrate": "Ga2O3(010)"}, "interface": "Ni(001) on Ga₂O₃(010) (β-gallia structure)", "metal_structure": "fcc", "model": "A clean film on a clean face, at 0 K. It is strained to a common cell with at least six of its atoms to a layer, and never to a smaller one or a multiple of that, even where the two lattices match, so it usually meets the face at many different sites. The work of adhesion is the work to part them, or twice the metal's surface energy if that is less. The contact angle follows from it by the Young–Dupré equation.", "method": "r²SCAN+rVV10 with PAW at 450 eV, in the DFT code. The learned potential PET-MAD searched for the face's reconstruction and the film's placing, and DFT relaxed the lowest that it found, with the ceramic's lower half held and the film's outer layers rigid. There is no dipole correction. Each material's crystal and surface energy, and an insulator's band edges, were calculated once beforehand, and aren't among this design's timed runs.", "check_against_measurements": {"summary": "The work of adhesion was compared with published wetting, mostly read at second hand (Harding 1970, Ogino 1973, Li 1992, Gladkikh 2015, and others). Nearly all is of liquid drops, whose works were divided by 0.78, the median ratio of the liquids' measured tensions to the calculated surface energies. On 46 pairs, changes were 0.73 J/m² off, against 0.84 for predicting none, but changes of substrate alone were no better than predicting none, and Fe, Co and Ni on silica came out about 1 J/m² too low. So the least change is supported only for a change of metal. A single contact angle, fitted to all pairs, does better, at 0.60. Pairs that reacted in the laboratory were left out, though some are allowed here, such as Ti on MgO. The angle was not scored, and the height and the barrier are unchecked. Three pairs that were found later, on Y₂O₃ and BaTiO₃, were missed by 0.4 to 0.6 J/m², and leave those figures nearly as they are. Only 16 of the listed crystals were compared, so the rest are unchecked, as are films of Sb, Bi and compounds.", "properties": {"work of adhesion": {"bar": "missed, with an error in a change of 0.73 J/m² where at most 0.45 was allowed, and 73% of signs right where 80% were needed", "least_change_taken_as_resolved": "0.8 J/m²"}}, "failed": {"a work of adhesion's change between two substrates": "an error in a change of 0.68 J/m², against a bar of 0.45 and 0.60 for predicting no change"}}, "warnings": ["The pair was screened for reactions by a potential with no spin, which can miss this metal's."], "work_of_adhesion_J_per_m2": 2.52, "work_to_part_J_per_m2": 2.52, "work_to_part_before_sides_relax_J_per_m2": 3.72, "work_to_part_by_PET_MAD_J_per_m2": 2.08, "given_back_as_sides_relax_J_per_m2": {"film": 0.26, "ceramic": 0.95}, "contact_angle_degrees": 98, "metal_surface_energy_J_per_m2": 2.91, "ceramic_surface_energy_mean_of_both_faces_J_per_m2": 2.01, "first_layer_above_highest_ceramic_atom_angstrom": 1.64, "first_layer_to_nearest_ceramic_atom": {"Ni–Ga": {"least_angstrom": 2.3, "mean_angstrom": 2.55, "film_atoms": 11, "film_atoms_near_the_least": 8, "near_means_within_angstrom": 0.35}, "Ni–O": {"least_angstrom": 1.93, "mean_angstrom": 2.27, "film_atoms": 11, "film_atoms_near_the_least": 8, "near_means_within_angstrom": 0.35}}, "in_the_top_angstrom_of_a_cell_of_the_bare_face": "6 O and 4 Ga", "area_angstrom2": 68.7, "film_principal_strains": [0.0642, -0.0231], "angle_as_laid_between_film_shortest_in_plane_bond_and_face_shortest_repeat_degrees": 24.5, "k_mesh": [5, 2, 1], "electron_barrier_with_HSE06_edges_eV": 1.11, "ceramic_HSE06_gap_on_its_mesh_eV": 4.26, "barrier_range_over_the_middle_atoms_eV": 0.83, "barrier_definition": "The bulk's HSE06 conduction edge, lined up on the electrostatic potential at the slab's middle atoms, less the slab's r²SCAN+rVV10 Fermi level. The range is the span of those atoms' line-ups. That span is between single sites of a thin, relaxed slab, and isn't the mean's error. In 173 test designs the innermost atoms alone moved the mean by at most about 0.25 eV.", "bulk_HSE06_and_r2SCAN_edges_seconds_on_16_CPUs": 66, "crystals": ["Ga₂O₃ is indexed in C2/m, with a = 12.210 Å, b = 3.032 Å, c = 5.794 Å, β = 103.8°, as DFT relaxed it."], "structure_relaxed_by_PET_MAD": {"cell_angstrom": [[-1.368, 5.63, 0.0], [-12.202, 0.0, 0.0], [0.0, 0.0, 25.599]], "elements": ["Ga", "Ga", "Ga", "Ga", "O", "O", "O", "O", "O", "O", "Ga", "Ga", "Ga", "Ga", "O", "O", "O", "O", "O", "O", "Ga", "Ga", "Ga", "Ga", "O", "O", "O", "O", "O", "O", "Ga", "Ga", "Ga", "Ga", "O", "O", "O", "O", "O", "O", "Ga", "Ga", "Ga", "Ga", "O", "O", "O", "O", "O", "O", "Ga", "Ga", "Ga", "Ga", "O", "O", "O", "O", "O", "O", "Ni", "Ni", "Ni", "Ni", "Ni", "Ni", "Ni", "Ni", "Ni", "Ni", "Ni", "Ni", "Ni", "Ni", "Ni", "Ni", "Ni", "Ni", "Ni", "Ni", "Ni", "Ni", "Ni", "Ni", "Ni", "Ni", "Ni", "Ni", "Ni", "Ni", "Ni", "Ni", "Ni", "Ni", "Ni", "Ni", "Ni", "Ni", "Ni", "Ni", "Ni", "Ni", "Ni", "Ni"], "positions_angstrom": [[-5.7, 4.509, 5.843], [-7.867, 1.117, 5.842], [-2.08, 0.945, 5.85], [-11.49, 4.684, 5.85], [-4.823, 3.044, 5.566], [-8.747, 2.581, 5.566], [-13.172, 4.216, 5.524], [-0.398, 1.412, 5.524], [-9.691, 5.052, 5.501], [-3.879, 0.574, 5.5], [-11.604, 1.645, 7.02], [-1.965, 3.984, 7.02], [-8.916, 3.665, 7.067], [-4.653, 1.963, 7.068], [-10.246, 0.399, 7.186], [-3.324, 5.229, 7.186], [-6.508, 1.296, 7.074], [-7.061, 4.332, 7.073], [-2.647, 2.23, 7.177], [-10.922, 3.399, 7.177], [-6.082, 4.481, 8.649], [-7.489, 1.15, 8.649], [-2.152, 0.874, 8.649], [-11.418, 4.756, 8.649], [-4.843, 3.133, 8.649], [-8.727, 2.498, 8.649], [-1.057, 4.171, 8.649], [-12.513, 1.46, 8.649], [-9.429, 5.008, 8.649], [-4.141, 0.622, 8.649], [-11.46, 1.614, 10.146], [-2.123, 4.001, 10.127], [-8.893, 3.68, 10.13], [-4.672, 1.943, 10.116], [-10.197, 0.279, 10.227], [-3.376, 5.337, 10.186], [-6.494, 1.313, 10.185], [-7.078, 4.323, 10.201], [-2.682, 2.224, 10.174], [-10.875, 3.39, 10.192], [-6.066, 4.582, 11.75], [-7.44, 1.065, 11.753], [-2.204, 0.99, 11.686], [-11.392, 4.604, 11.706], [-4.95, 3.166, 11.608], [-8.592, 2.467, 11.646], [-1.052, 4.187, 11.629], [-12.528, 1.378, 11.652], [-9.379, 4.931, 11.772], [-4.228, 0.737, 11.704], [-11.624, 1.425, 13.231], [-2.056, 4.239, 13.157], [-8.893, 3.545, 13.124], [-4.66, 2.1, 13.095], [-10.29, 0.09, 13.328], [-3.561, 5.29, 13.074], [-6.588, 1.343, 13.393], [-6.854, 4.336, 13.427], [-2.687, 2.423, 13.111], [-10.839, 3.144, 13.073], [-9.207, 4.186, 15.276], [-7.628, 2.136, 14.874], [-7.365, 5.683, 14.764], [-12.712, 4.792, 14.862], [-11.147, 2.887, 15.003], [-10.708, 6.152, 14.949], [-16.178, 5.309, 14.921], [-14.402, 2.87, 14.993], [-14.234, 6.703, 15.141], [-17.928, 3.653, 14.889], [-17.738, 7.23, 15.264], [-9.084, 6.013, 16.684], [-7.431, 3.904, 16.683], [-5.922, 1.879, 16.679], [-12.514, 6.505, 16.678], [-10.99, 4.49, 16.744], [-9.288, 2.324, 16.659], [-15.966, 6.924, 16.773], [-14.354, 4.864, 16.635], [-12.786, 2.92, 16.706], [-17.845, 5.406, 16.681], [-16.264, 3.47, 16.65], [-9.205, 4.172, 18.366], [-7.599, 2.125, 18.366], [-7.36, 5.708, 18.366], [-12.658, 4.684, 18.366], [-11.051, 2.636, 18.366], [-10.812, 6.22, 18.366], [-16.11, 5.196, 18.366], [-14.503, 3.148, 18.366], [-14.264, 6.731, 18.366], [-17.955, 3.66, 18.366], [-17.716, 7.243, 18.366], [-9.086, 5.964, 20.099], [-7.479, 3.916, 20.099], [-5.872, 1.869, 20.099], [-12.538, 6.476, 20.099], [-10.931, 4.428, 20.099], [-9.325, 2.381, 20.099], [-15.99, 6.987, 20.099], [-14.384, 4.94, 20.099], [-12.777, 2.892, 20.099], [-17.836, 5.452, 20.099], [-16.229, 3.404, 20.099]]}, "structure_relaxed_by_DFT": {"cell_angstrom": [[-1.368, 5.63, 0.0], [-12.202, 0.0, 0.0], [0.0, 0.0, 25.599]], "elements": ["Ga", "Ga", "Ga", "Ga", "O", "O", "O", "O", "O", "O", "Ga", "Ga", "Ga", "Ga", "O", "O", "O", "O", "O", "O", "Ga", "Ga", "Ga", "Ga", "O", "O", "O", "O", "O", "O", "Ga", "Ga", "Ga", "Ga", "O", "O", "O", "O", "O", "O", "Ga", "Ga", "Ga", "Ga", "O", "O", "O", "O", "O", "O", "Ga", "Ga", "Ga", "Ga", "O", "O", "O", "O", "O", "O", "Ni", "Ni", "Ni", "Ni", "Ni", "Ni", "Ni", "Ni", "Ni", "Ni", "Ni", "Ni", "Ni", "Ni", "Ni", "Ni", "Ni", "Ni", "Ni", "Ni", "Ni", "Ni", "Ni", "Ni", "Ni", "Ni", "Ni", "Ni", "Ni", "Ni", "Ni", "Ni", "Ni", "Ni", "Ni", "Ni", "Ni", "Ni", "Ni", "Ni", "Ni", "Ni", "Ni", "Ni"], "positions_angstrom": [[-5.7, 4.509, 5.843], [-7.867, 1.117, 5.842], [-2.08, 0.945, 5.85], [-11.49, 4.684, 5.85], [-4.823, 3.044, 5.566], [-8.747, 2.581, 5.566], [-13.172, 4.216, 5.524], [-0.398, 1.412, 5.524], [-9.691, 5.052, 5.501], [-3.879, 0.574, 5.5], [-11.604, 1.645, 7.02], [-1.965, 3.984, 7.02], [-8.916, 3.665, 7.067], [-4.653, 1.963, 7.068], [-10.246, 0.399, 7.186], [-3.324, 5.229, 7.186], [-6.508, 1.296, 7.074], [-7.061, 4.332, 7.073], [-2.647, 2.23, 7.177], [-10.922, 3.399, 7.177], [-6.082, 4.481, 8.649], [-7.489, 1.15, 8.649], [-2.152, 0.874, 8.649], [-11.418, 4.756, 8.649], [-4.843, 3.133, 8.649], [-8.727, 2.498, 8.649], [-1.057, 4.171, 8.649], [-12.513, 1.46, 8.649], [-9.429, 5.008, 8.649], [-4.141, 0.622, 8.649], [-11.461, 1.622, 10.15], [-2.127, 3.995, 10.123], [-8.904, 3.679, 10.139], [-4.665, 1.942, 10.122], [-10.206, 0.283, 10.208], [-3.374, 5.332, 10.167], [-6.49, 1.321, 10.168], [-7.084, 4.31, 10.182], [-2.675, 2.216, 10.146], [-10.886, 3.399, 10.16], [-6.073, 4.568, 11.738], [-7.443, 1.074, 11.739], [-2.21, 0.979, 11.688], [-11.386, 4.616, 11.71], [-4.934, 3.168, 11.588], [-8.614, 2.46, 11.627], [-1.042, 4.185, 11.599], [-12.541, 1.375, 11.629], [-9.382, 4.937, 11.732], [-4.221, 0.722, 11.673], [-11.63, 1.449, 13.21], [-2.061, 4.194, 13.114], [-8.889, 3.56, 13.112], [-4.676, 2.078, 13.079], [-10.307, 0.107, 13.293], [-3.532, 5.284, 13.054], [-6.58, 1.364, 13.343], [-6.878, 4.311, 13.377], [-2.692, 2.396, 13.072], [-10.853, 3.168, 13.026], [-9.191, 4.182, 15.303], [-7.638, 2.142, 14.913], [-7.355, 5.685, 14.755], [-12.718, 4.751, 14.888], [-11.103, 2.846, 15.031], [-10.717, 6.151, 14.948], [-16.164, 5.319, 14.934], [-14.415, 2.922, 15.027], [-14.222, 6.736, 15.175], [-17.909, 3.644, 14.914], [-17.731, 7.24, 15.279], [-9.076, 6.009, 16.715], [-7.419, 3.894, 16.708], [-5.911, 1.894, 16.701], [-12.505, 6.5, 16.699], [-10.977, 4.498, 16.758], [-9.276, 2.317, 16.701], [-15.959, 6.936, 16.785], [-14.356, 4.893, 16.668], [-12.776, 2.935, 16.739], [-17.831, 5.414, 16.712], [-16.257, 3.477, 16.683], [-9.196, 4.177, 18.423], [-7.589, 2.13, 18.423], [-7.35, 5.713, 18.423], [-12.648, 4.689, 18.423], [-11.041, 2.642, 18.423], [-10.802, 6.225, 18.423], [-16.1, 5.201, 18.423], [-14.493, 3.154, 18.423], [-14.255, 6.736, 18.423], [-17.946, 3.665, 18.423], [-17.707, 7.248, 18.423], [-9.076, 5.969, 20.156], [-7.47, 3.921, 20.156], [-5.863, 1.874, 20.156], [-12.528, 6.481, 20.156], [-10.922, 4.433, 20.156], [-9.315, 2.386, 20.156], [-15.981, 6.992, 20.156], [-14.374, 4.945, 20.156], [-12.767, 2.898, 20.156], [-17.826, 5.457, 20.156], [-16.22, 3.41, 20.156]]}, "run_times": ["search of a film's placings with PET-MAD (104 atoms): 102 s on 16 vCPUs (AMD EPYC).", "r²SCAN+rVV10 relaxation of a slab (104 atoms): 640 s on 60 vCPUs (Intel Xeon).", "r²SCAN+rVV10 relaxation of a slab, 4 runs (44 to 60 atoms): 127 to 994 s each on 16 vCPUs (AMD EPYC, Intel Xeon).", "r²SCAN+rVV10 levels of a slab (104 atoms): 106 s on 60 vCPUs (AMD EPYC)."]}